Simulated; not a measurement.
{"formula": "ScRe2O6", "space_group": "P2_1/c", "property": "surface energy and work function", "of": {"face": "(0 0 1)", "termination": "O, with O at 0.09 Å and Re at 0.26 Å beneath it as cut"}, "method": {"name": "r²SCAN on a slab", "program": "dft", "known_error": "In our r²SCAN tests, work functions were 0.2 eV too low on average and up to 0.7 (37 faces of 16 crystals), and five elements' mean surface energies within 21% of measurement; compounds' are untested."}, "notes": ["The surface stress is rough: in our test on one face of a metal, it went from 0.8 to 1.9 N/m with the mesh and the thickness.", "The cut breaks 11.1 Re–O (1.94 to 1.98 Å) and 5.5 Sc–O (2.10 Å) bonds per nm², for the two new faces together.", "The slab is bare and stoichiometric. A learned potential (PET-OMat) chose its cut and starting positions, from which r²SCAN relaxed it. A reconstruction may have been missed, and no other thickness was tried.", "The values leave out spin–orbit coupling."], "structure": {"cell": {"a": 7.485, "b": 4.815, "c": 5.613, "beta": 97.89}, "sites": [["Sc", "2a", 0, 0, 0], ["Re", "4e", 0.3509, 0.0093, 0.3722], ["O", "4e", 0.1185, 0.6753, 0.8261], ["O", "4e", 0.2536, 0.2175, 0.0793], ["O", "4e", 0.4299, 0.7328, 0.1579]], "relaxed_in": "r²SCAN", "starting_structure": "a calculated one from the Materials Project", "slab": {"atoms": 36, "thickness_A": 11.1, "surface_cell": {"a": 4.81, "b": 7.48, "gamma": 90.0}}}, "values": {"surface_energy_J_per_m2": 1.78, "work_function_eV": 4.36, "tensile_surface_stress_averaged_over_directions_N_per_m": 0.6, "outer_atoms_move_out_from_slab_middle_A": {"O": 0.14}}, "ground_state": {"method": "r²SCAN", "program": "dft", "energy_above_hull_meV_per_atom": 4, "magnetic_order": "none"}, "run_times": {"this_property": ["The learned potential PET-OMat, first guess at the structure, which DFT may not use (18 atoms): 9 s on 4 vCPUs (Intel Xeon).", "The learned potential PET-OMat, screening and relaxations of candidate slabs, 4 runs: from 1.7 min (at most 112 atoms, 1 face) to 13 min (at most 112 atoms, 12 faces) on 16 vCPUs (AMD EPYC), summing to 23 min.", "r²SCAN relaxation in a fixed cell, 4 runs (cell with vacuum): from 43 s (36 atoms, 56 k-points, 6 steps) to 2.4 min (72 atoms, 28 k-points, 9 steps) on 16 vCPUs (AMD EPYC), summing to 5.5 min.", "r²SCAN single point, 8 runs: from 23 s (18 atoms, 1,152 k-points) to 1.8 min (72 atoms, 56 k-points, cell with vacuum) on 16 vCPUs (AMD EPYC), summing to 7.6 min.", "Together these used 9.6 vCPU-hours.", "These runs were for 4 cuts of its faces together."]}}